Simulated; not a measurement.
{"formula": "La2O3", "space_group": "P-3m1", "property": "relaxed structure and ground state", "method": {"name": "revPBE+D3", "program": "dft", "in_general": "The crystal is relaxed with density functional theory in a plane-wave PAW code, using revPBE+D3, with spin. That is revPBE, a GGA functional, with the D3(BJ) correction for dispersion forces. DFT starts from a learned potential's guess (PET-MAD or PET-OMat) where that lies near the starting structure, and from the starting structure too where the guess goes far. A few collinear magnetic orders are tried wherever a moment survives, and the relaxation keeps the starting symmetry unless such an order lowers it. All this is at 0 K, for perfectly ordered crystals, without zero-point energy, spin–orbit coupling or a Hubbard U."}, "structure": {"cell": {"a": 3.923, "c": 6.101}, "sites": [["La", "2d", "1/3", "2/3", 0.2456], ["O", "1a", 0, 0, 0], ["O", "2d", "1/3", "2/3", 0.6463]], "relaxed_in": "revPBE+D3", "starting_structure": "a calculated one from the Materials Project", "before_relaxation": {"space_group": "P-3m1", "cell": {"a": 3.931, "c": 6.112}, "sites": [["La", "2d", "1/3", "2/3", 0.2462], ["O", "1a", 0, 0, 0], ["O", "2d", "1/3", "2/3", 0.6459]]}}, "values": {"volume_Å3_per_atom": 16.26, "density_g_per_cm3": 6.65, "formation_energy_eV_per_atom": -3.411, "band_gap_eV": 3.9, "least_direct_gap_eV": 4.05, "magnetic_order": "none"}, "notes_on_the_results": {"notes": ["Relaxed La₂O₃: space group P-3m1, 5 atoms in the primitive cell, 16.26 Å³ per atom, 6.65 g/cm³", "Neighbours: La has 7 O (3 at 2.36, 1 at 2.45 and 3 at 2.72 Å). O1 has 6 La at 2.72 Å. O2 has 4 La (3 at 2.36 and 1 at 2.45 Å). The shortest La–La distance is 3.76 Å.", "Formation energy: −3.411 eV per atom, from double hcp La (space group P6_3/mmc) and O₂ molecules.", "Magnetism: no moments survive from a start with parallel spins.", "Band gap (revPBE+D3): 3.90 eV, indirect, from L to M. The least direct gap is 4.05 eV, at K."]}, "run_times": {"this_calculation": ["revPBE+D3 single point, 2 runs (5 atoms): 4 s (144 k-points, spin-polarised) and 4 s (450 k-points) on 4 vCPUs (AMD EPYC).", "revPBE+D3 relaxation (5 atoms, 144 k-points, 6 steps): 4 s on 4 vCPUs (AMD EPYC).", "revPBE+D3 single point with band energies, 4 runs (5 atoms, 144 k-points): from 3 s (bands at 33 k-points) to 8 s (bands at 21 k-points) on 4 vCPUs, summing to 19 s.", "s-dftd3, D3 dispersion energies at several volumes (5 atoms): 2 s on 4 vCPUs (AMD EPYC).", "Together these used 2.2 vCPU-minutes."]}}